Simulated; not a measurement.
{"formula": "InGaSe3", "space_group": "P6_1", "property": "relaxed structure and formation energy", "method": {"name": "r²SCAN+rVV10", "program": "dft", "known_error": "On compounds with a large volume per atom in our tests, it missed measured formation enthalpies by 0.06 eV per atom and volumes by 1.7% on average. Its competing phases and elements may have used any of our builds. Put on one zero, their energies agreed within 0.13 meV per atom in nine of ten, but about one magnetic run in fifty ended in another state."}, "notes": ["A learned potential took the relaxation's first steps, and DFT finished it. No distortion of lower symmetry was looked for, except any that an order of spins or orbitals brings, so the crystal may be unstable against one.", "The hull is built from a list of measured and predicted phases of these elements, in the same method. Most of those were relaxed by a learned potential and then loosely by DFT, which in a few left the potential's cell as it was.", "A label such as Se1 counts that element's sites, in the structure's order.", "The formation energy is relative to fcc In, α-Ga and trigonal Se.", "Our list of phases has no other structure of this formula, so none was compared.", "The relaxed crystal is itself among the listed phases, one from the Materials Project.", "The gap in r²SCAN+rVV10 is typically 20 to 30% too narrow, by our tests."], "values": {"formation_energy_eV_per_atom": -0.694, "energy_above_hull_meV_per_atom": 0, "cohesive_energy_eV_per_atom": 3.45, "band_gap_eV": 1.87, "gap_is_direct": true, "least_direct_gap_eV": 1.87, "density_g_per_cm3": 5.27, "volume_Å3_per_atom": 26.54, "magnetic_order": "none", "dimensions_of_bonding": 3, "is_polar": true, "nearest_neighbours_Å": {"Ga–Se": 2.38, "In–Se": 2.61}, "neighbours": {"In": "5 Se at 2.61 to 2.86 Å [InSe₅ trigonal bipyramid]", "Ga": "4 Se at 2.38 to 2.44 Å [GaSe₄ tetrahedron, angles 100 to 117°]", "Se1": "2 Ga at 2.42 and 2.44 Å and 1 In at 2.67 Å", "Se2": "1 Ga at 2.38 Å and 2 In at 2.62 and 2.84 Å", "Se3": "1 Ga at 2.39 Å and 2 In at 2.61 and 2.86 Å"}, "shortest_distances_of_other_pairs_Å": {"In–Ga": 3.56, "Ga–Ga": 3.86, "In–In": 3.89}, "lowest_mixture_of_other_formulas": [{"formula": "Ga2Se3", "space_group": "Cc", "share_of_atoms": 0.5, "formation_energy_eV_per_atom": -0.694, "structure_is_from": "the Materials Project"}, {"formula": "In2Se3", "space_group": "I4_1/amd", "share_of_atoms": 0.5, "formation_energy_eV_per_atom": -0.674, "structure_is_by_analogy": true}], "energy_above_that_mixture_meV_per_atom": -10}, "structure": {"cell": {"a": 6.997, "c": 18.781}, "sites": [["In", "6a", 0.0072, 0.3345, 0], ["Ga", "6a", 0.0134, 0.3285, 0.6382], ["Se", "6a", 0.0194, 0.7208, 0.0091], ["Se", "6a", 0.0241, 0.6469, 0.3498], ["Se", "6a", 0.0527, 0.3694, 0.1515]], "relaxed_in": "r²SCAN+rVV10", "before_relaxation": {"source": "a calculated one from the Materials Project", "space_group": "P6_1", "cell": {"a": 7.062, "c": 18.979}, "sites": [["In", "6a", 0.001, 0.3293, 0], ["Ga", "6a", 0.0164, 0.3345, 0.6379], ["Se", "6a", 0.0086, 0.7116, 0.0096], ["Se", "6a", 0.0292, 0.6504, 0.351], ["Se", "6a", 0.0468, 0.3635, 0.1499]]}}, "notes_on_the_results": {"notes": ["Through its 5 Se, In shares edges with 2 In and 1 Ga, and corners with 4 Ga. Through its 4 Se, Ga shares an edge with 1 In, and corners with 4 In and 2 Ga (Ga–Se–Ga 105°).", "No moments survive from a start with parallel spins.", "The band gap is direct, at Γ."]}, "run_times": {"relaxation_and_ground_state": ["The learned potential PET-MAD, first guess at the structure, which DFT may not use (30 atoms): 9 s on 4 vCPUs (AMD EPYC).", "r²SCAN+rVV10 single point (30 atoms, 32 k-points, spin-polarised): 26 s on 16 vCPUs (AMD EPYC).", "r²SCAN+rVV10 single point (30 atoms, 54 k-points): 70 s on 4 vCPUs (Intel Xeon Platinum 8488C).", "r²SCAN+rVV10 relaxation (30 atoms, 32 k-points, 6 steps): 3.2 min on 4 vCPUs (Intel Xeon Platinum 8259CL).", "r²SCAN+rVV10 single point with band energies (30 atoms, 32 k-points, bands at 30 k-points): 35 s on 16 vCPUs (AMD EPYC).", "r²SCAN+rVV10 single point with band energies (30 atoms, 32 k-points, bands at 4 k-points): 38 s on 4 vCPUs (Intel Xeon 6975P-C).", "Together these used 37 vCPU-minutes."]}}